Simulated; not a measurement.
{"material": "amorphous Fe₅₆B₂₄Ti₂₀", "nominal_atomic_percent": {"B": 24.0, "Fe": 56.0, "Ti": 20.0}, "how_its_cells_were_made": "The learned potential PET-OMat-S 1.0 cooled 4 melts of about 100 atoms (starting temperature 2500 to 2800 K) at 69 to 77 K/ps, with its pressure corrected to DFT's, to 45% of their starting temperature, and then to 300 K in a few ps. VASP, in r²SCAN at one k-point, with collinear spin from a ferromagnetic start, then relaxed each glass's atoms and volume at 0 K. So fast a quench leaves more disorder than a real glass has, and the composition may really crystallise or unmix.", "cell": "Number 1 of 4. One cell's values scatter about the glass's.", "atoms_in_the_cell": {"B": 24, "Fe": 56, "Ti": 20}, "structure": {"method": "A learned potential's quench, relaxed in r²SCAN by VASP.", "cubic_cell_side_angstrom": 10.358, "positions_angstrom": {"B": [[1.8, 5.14, 2.28], [9.09, 6.72, 1.31], [4.61, 4.01, 0.24], [2.67, 1.18, 2.63], [4.28, 8.48, 5.13], [10.22, 0.93, 0.04], [6.19, 4.97, 6.69], [1.29, 3.31, 8.08], [6.11, 5.34, 3.41], [7.62, 7.95, 4.04], [6.79, 0.73, 6.0], [0.94, 4.45, 0.98], [9.78, 4.39, 6.01], [7.83, 3.4, 8.84], [8.04, 7.29, 7.23], [9.44, 4.61, 4.38], [3.46, 7.58, 3.88], [3.99, 1.57, 7.88], [6.11, 7.58, 0.74], [7.67, 0.13, 7.42], [1.41, 0.07, 2.6], [6.4, 6.71, 7.04], [8.42, 1.57, 3.1], [6.67, 10.08, 1.97]], "Fe": [[5.22, 6.52, 5.17], [4.36, 7.64, 10.19], [9.26, 8.3, 5.42], [3.0, 5.42, 0.34], [9.98, 5.24, 2.62], [3.25, 10.18, 6.22], [9.5, 7.59, 3.17], [3.13, 7.27, 1.8], [1.04, 5.4, 9.21], [9.33, 4.75, 0.17], [5.34, 5.7, 1.37], [1.45, 4.92, 6.85], [3.79, 2.44, 4.15], [2.01, 1.41, 8.49], [2.98, 6.37, 8.26], [1.18, 8.81, 4.71], [1.55, 6.87, 3.37], [0.74, 9.77, 9.17], [0.76, 6.54, 1.06], [3.16, 9.68, 3.68], [5.09, 2.03, 6.16], [7.31, 6.64, 2.48], [1.92, 7.77, 9.89], [4.85, 0.78, 2.52], [6.66, 3.8, 0.09], [2.69, 6.73, 5.59], [5.63, 3.3, 8.15], [9.83, 10.19, 3.55], [7.43, 10.02, 3.79], [7.42, 6.16, 0.14], [9.73, 6.2, 7.28], [0.84, 0.03, 6.78], [8.77, 2.43, 0.13], [5.33, 3.45, 2.33], [0.21, 6.28, 5.12], [3.16, 3.62, 8.97], [5.18, 0.06, 4.84], [2.64, 2.42, 6.49], [4.49, 7.85, 7.19], [7.59, 5.39, 8.23], [9.47, 1.34, 8.27], [5.7, 9.78, 0.3], [6.76, 1.75, 1.56], [6.7, 1.96, 4.23], [5.81, 4.03, 4.84], [9.4, 2.68, 4.45], [9.67, 3.95, 8.16], [8.92, 0.53, 5.69], [0.24, 2.49, 6.46], [8.63, 0.41, 1.46], [8.69, 9.92, 9.68], [0.77, 2.94, 10.03], [7.87, 8.51, 1.15], [5.53, 0.2, 7.64], [9.12, 9.05, 7.58], [1.93, 1.05, 0.52]], "Ti": [[3.16, 9.57, 1.19], [0.2, 9.08, 1.28], [4.43, 1.69, 10.23], [0.18, 2.12, 2.16], [7.82, 3.96, 2.52], [3.81, 5.32, 3.4], [6.94, 1.3, 9.26], [9.47, 7.38, 9.44], [7.79, 5.93, 5.2], [1.43, 1.19, 4.6], [6.71, 8.74, 5.97], [5.19, 5.67, 8.92], [1.24, 7.87, 7.31], [1.42, 4.14, 4.44], [3.9, 4.58, 6.36], [6.65, 8.39, 8.82], [5.47, 8.3, 2.96], [7.76, 2.96, 6.53], [2.91, 3.21, 1.7], [3.45, 9.63, 8.75]]}}, "density": {"method": "The volume that VASP's r²SCAN gave after the learned potential's quench.", "known_error": "Against 31 measured amorphous metals it was 3% high on average, and its root-mean-square error in a change was 9%.", "g_per_cm3": 6.49}}